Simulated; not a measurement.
{"material": "perovskite CaTiO₃ with 1 Nb for Ti and 1 N for O in 8 formula units, in the lowest arrangement found, stress-free", "wanted": "its permittivity, soft modes and gap, as a capacitor's dielectric", "series": ["perovskite ATiO₃ with 1 Nb for Ti and 1 N for O in 8 formula units, in the lowest arrangement found, stress-free: A changes", "perovskite CaTiO₃ with 1 M for Ti and 1 N for O in 8 formula units, in the lowest arrangement found, stress-free: M changes"], "method": "Plane-wave PAW DFT in VASP 6.6.1 (a patched build, r10), at 0 K and without spin, in a neutral periodic cell, Ca₈Ti₇NbO₂₃N. It has a cutoff of 600 eV, mostly the GW potentials, a correction for Pulay stress, and 8 k-points, moved a quarter of a step off Γ. The learned potential PET-MAD relaxed all 3 distinct arrangements of the added and missing atoms. It then searched for distortions from 40 shaken starts, and PBEsol relaxed its lowest 3 minima and went on from the lowest. Each functional relaxed the atoms and the lattice itself, and went on downhill wherever a vibration at Γ was unstable, alone or with a strain, whose stiffness was taken from the learned potential. So only distortions with this cell's period were tried. Force constants are by central differences: along all 117 directions in PBEsol, and along the soft and polar ones (19 in r²SCAN+rVV10 and 26 in the LDA) in the others, with PBEsol's between the rest. Optical permittivities and Born charges are by perturbation theory, which VASP doesn't have for meta-GGAs. So each permittivity that is labelled r²SCAN+rVV10 has that functional's structure and forces, but PBEsol's optical part and Born charges on that structure. For fields of 1 MV/cm, the atoms are relaxed at fixed strain under the field's forces on their zero-field Born charges, with the symmetry that the field leaves. Gaps are on a finer mesh through Γ. A hybrid's is for the r²SCAN+rVV10 structure, as PBEsol's gap there plus the hybrid's change from it on a coarse mesh. The dielectric-dependent hybrid is PBE0 with its share of exact exchange set to 1 over PBEsol's mean optical permittivity there.", "definitions": "Permittivities are relative and at fixed strain, for one domain with classical ions at 0 K, and have no part from moving walls, hopping defects or carriers. a, b and c are the conventional axes of the ideal perovskite structure, as this cell deforms them. Where it shears them, values along a, b and c are along the three perpendicular directions that lie nearest to them. A mean is a third of the trace. A numerical range is for every force constant being 0.1 eV/Å² stiffer or softer, and a permittivity is given as over a value where a direction that carries a dipole is too flat to resolve. The permittivity between two fields is the change in electric displacement over the change in field, each applied to the relaxed cell. An axis's soft mode is the lowest transverse vibration that gives at least a tenth of the ions' permittivity along it, or else the one that gives most. Where several give about a tenth, a slight change in the forces can change which that is. A negative frequency is an imaginary one. A polar distortion is one that allows a polarisation which the ions on their ideal sites wouldn't, and may be only a dopant's off-centring. Shifts are from the nearest ideal sites, less the anions' mean shift. Their polarisation has no part from the electrons, and includes that of the atoms that move around a dopant or vacancy, which isn't ferroelectricity. Space groups hold within 0.012 Å, and coordinations are Hoppe's effective ones. A cell's framework is the bonds of the cations on Ti's sites, up to 1.3 times each one's mean length. The cell counts as its phase while it keeps most of the ideal framework's bonds, gains few others, and keeps roughly its shape, so it may be tilted, distorted, or rebuilt around a dopant.", "known_errors": ["Against measurements, where the first method is judged by marks that were set beforehand. In these checks alone, a cell with any polar distortion counts as having a 1/ε of 0, since none of the measured crystals is ferroelectric.", "1/ε of titanates and KTaO₃ at room temperature, in r²SCAN+rVV10, PBEsol and the LDA: 5 values are off by a mean 46%, 61% and 32%, or with signs −43%, −61% and −12% (mark 20%). That misses. Scored again afterwards, with each polar cell's own permittivity: 5 values are off by a mean 36%, 42% and 32%, or with signs −33%, −41% and −12%.", "1/ε of rutile, titanates and BaZrO₃ under 50 K, in r²SCAN+rVV10, PBEsol and the LDA: 6 values are off by a mean 32%, 49% and 31%, or with signs −27%, −49% and −2.7% (mark 20%). That misses.", "1/ε between undoped oxides or their axes, in r²SCAN+rVV10, PBEsol and the LDA: 20 changes are off by 23%, 24% and 26% of their mean size (mark 50%); the sign is right in 20, 20 and 20 of 20 (mark 80%). That passes. Scored again afterwards, with each polar cell's own permittivity: 20 changes are off by 24%, 26% and 26% of their mean size; the sign is right in 20, 19 and 20 of 20.", "1/ε with doping or alloying, in rutile, perovskites and MgO, where Al in rutile has only a sign, in r²SCAN+rVV10, PBEsol and the LDA: 7 changes are off by 132%, 122% and 136% of their mean size (mark 50%); the sign is right in 8, 5 and 7 of 10 (mark 80%). That misses. Scored again afterwards, with each polar cell's own permittivity: 7 changes are off by 62%, 72% and 63% of their mean size; the sign is right in 8, 6 and 7 of 10.", "Whether a crystal, alloy or strained film is ferroelectric when cold, in r²SCAN+rVV10, PBEsol and the LDA: it's right in 17, 15 and 17 of 19 (mark 80%). That passes.", "SrTiO₃'s permittivity between ±1 MV/cm at room temperature, from a fit that is probably extrapolated, and which of two directions in rutile a field lowers more, in r²SCAN+rVV10, PBEsol and the LDA: 1 value is off by 39%, 54% and 17%, or with signs 39%, 54% and 17% (mark 30%); the sign is right in 1, 1 and 1 of 1 (mark 100%). That misses.", "Undoped oxides' soft modes at room temperature, in r²SCAN+rVV10, PBEsol and the LDA: 11 values are off by a mean 17%, 27% and 15%, or with signs −14%, −27% and −9% (mark 15%). That misses.", "Undoped oxides' lattice constants at room temperature, in r²SCAN+rVV10, PBEsol and the LDA: 12 values are off by a mean 0.2%, 0.3% and 1.2%, or with signs −0.2%, −0.3% and −1.2% (mark 0.5%). That passes.", "Undoped oxides' optical permittivity, which for the first method is PBEsol's on its structure, in r²SCAN+rVV10, PBEsol and the LDA: 7 values are off by a mean 15%, 16% and 15%, or with signs 15%, 16% and 15% (mark 10%). That misses.", "Undoped oxides' gaps, mostly optical ones, in HSE06, the dielectric-dependent hybrid, r²SCAN+rVV10, PBEsol and the LDA: 18 values are off by a mean 8%, 6%, 29%, 42% and 40%, or with signs −2.6%, 3.0%, −29%, −42% and −40% (mark 10%); 11 changes are off by 38%, 20%, 38%, 48% and 43% of their mean size (mark 50%); the sign is right in 10, 11, 10, 9 and 10 of 11 (mark 80%). That passes.", "Undoped CaTiO₃'s permittivity in r²SCAN+rVV10 is about 290 to 590 along its axes, against a measured 170 at room temperature (quoted by Železný and others).", "A ferroelectric cell's permittivity is that of one frozen domain. So a dopant or strain that makes it more polar can lower it here, and yet raise it at room temperature, by bringing the Curie point nearer. No such permittivity has a check against measurements.", "A finer k-mesh moved a soft mode's force constant by up to 0.1 eV/Å² in rutile, anatase and SrTiO₃, which is about 3% of a permittivity of 100, and 30% of one of 1,000. Equivalent axes can differ by as much. Four cases were repeated whole on finer meshes, which moved their gaps by under 1%.", "In the first 63 repeats in Quantum ESPRESSO, with other potentials, PBEsol's 1/ε differed by a median 3%. Soft crystals differed more: KTaO₃'s permittivity was about 330 here and 2,500 there, and BaO's 109 and 75.", "A doped cell is one arrangement, and not an average over them. So the arrangement, and the cell's shape, can decide the sign of a change, and of a trend with the share.", "The learned potential slightly favours polar forms. Of the first 135 cells that were searched again from another seed, two ended lower, by 1 and 4 meV per formula unit. "], "doubts": ["Some of these results are doubtful; see the notes after them."], "static_permittivity_along_a_b_c": {"r²SCAN+rVV10": [183, 111, 162], "PBEsol": [156, 97.3, 196], "LDA": [202, 229, 142]}, "mean_static_permittivity": {"r²SCAN+rVV10": 152, "PBEsol": 150, "LDA": 191}, "principal_static_permittivities": {"r²SCAN+rVV10": [106, 150, 200], "PBEsol": [94.6, 145, 209], "LDA": [137, 200, 236]}, "optical_permittivity_along_a_b_c": {"PBEsol on the r²SCAN+rVV10 structure": [6.21, 6.47, 6.2], "PBEsol": [6.17, 6.46, 6.17], "LDA": [6.32, 6.75, 6.29]}, "along c (the most polarisable axis in PBEsol)": {"static_permittivity's_numerical_range": {"r²SCAN+rVV10": [150, 176], "PBEsol": [177, 219], "LDA": [133, 152]}, "permittivity_between_fields_of_±1_MV_per_cm": {"r²SCAN+rVV10": 146, "PBEsol": 155, "LDA": 127}, "polarisation_gained_in_each_field_uC_per_cm2": {"r²SCAN+rVV10": [16.33, 9.32], "PBEsol": [17.35, 9.85], "LDA": [13.05, 9.25]}, "energy_stored_in_each_field_J_per_cm3": {"r²SCAN+rVV10": [7.78, 4.1], "PBEsol": [8.44, 4.2], "LDA": [6.41, 4.17]}}, "soft_mode_along_a_b_c_per_cm": {"r²SCAN+rVV10": [81, 113, 81], "PBEsol": [97, 121, 73], "LDA": [75, 81, 112]}, "its_share_of_the_ions'_permittivity": {"r²SCAN+rVV10": [0.26, 0.19, 0.28], "PBEsol": [0.45, 0.22, 0.52], "LDA": [0.41, 0.17, 0.1]}, "the_cell's_lowest_and_highest_optical_vibration_per_cm": {"PBEsol": [73, 901]}, "gap_eV": {"r²SCAN+rVV10": 2.39, "PBEsol": 2.03, "LDA": 1.84, "HSE06": 3.5, "dielectric-dependent hybrid": 3.43}, "dielectric-dependent_hybrid's_share_of_exact_exchange": 0.159, "space_group": {"r²SCAN+rVV10": "P1, with a polar distortion", "PBEsol": "P1, with a polar distortion", "LDA": "P1, with a polar distortion"}, "a_b_c_A": {"r²SCAN+rVV10": [3.823, 3.85, 3.814], "PBEsol": [3.82, 3.847, 3.806], "LDA": [3.783, 3.802, 3.77]}, "angles_deg": {"r²SCAN+rVV10": [90.1, 90.0, 91.0], "PBEsol": [90.1, 90.0, 91.1], "LDA": [90.1, 90.0, 91.3]}, "volume_per_formula_unit_A3": {"r²SCAN+rVV10": 56.14, "PBEsol": 55.92, "LDA": 54.21}, "mean_polar_shift_of_Ti_along_a_b_c_A": {"r²SCAN+rVV10": [0.028, 0.062, -0.028], "PBEsol": [0.038, 0.067, -0.029], "LDA": [0.017, 0.026, -0.02]}, "polarisation_of_the_ions'_shifts_by_formal_charges_uC_per_cm2": {"r²SCAN+rVV10": 11.7, "PBEsol": 12.5, "LDA": 6.2}, "mean_angle_at_the_anions_that_join_octahedra_deg": {"r²SCAN+rVV10": 153.6, "PBEsol": 153.1, "LDA": 152.4}, "what_explains_them_in_r²SCAN+rVV10": {"by_element": {"Ca": {"mean_bond_A": 2.464, "shortest_bond_A": 2.29, "coordination": 7.5, "largest_shift_A": 0.29, "mean_PBEsol_born_charge_along_a_b_c_e": [2.46, 2.45, 2.42]}, "Ti": {"mean_bond_A": 1.955, "shortest_bond_A": 1.894, "coordination": 5.9, "largest_shift_A": 0.09, "mean_PBEsol_born_charge_along_a_b_c_e": [6.77, 6.8, 6.84]}, "Nb": {"mean_bond_A": 1.982, "shortest_bond_A": 1.848, "coordination": 5.6, "largest_shift_A": 0.14, "mean_PBEsol_born_charge_along_a_b_c_e": [7.05, 7.68, 6.98]}, "O": {"largest_shift_A": 0.51, "mean_PBEsol_born_charge_along_a_b_c_e": [-3.13, -2.97, -3.14]}, "N": {"largest_shift_A": 0.44, "mean_PBEsol_born_charge_along_a_b_c_e": [-2.05, -6.45, -2.03]}}, "framework's_bonds": {"ideal": 48, "lost": 0, "new": 0}, "valence_edge": {"over_the_mean_potential_at_the_oxygen_cores_eV": 122.39, "elements'_shares": {"O": 0.49, "N": 0.35, "Nb": 0.1, "Ti": 0.05}}, "conduction_edge": {"over_the_mean_potential_at_the_oxygen_cores_eV": 124.78, "elements'_shares": {"Ti": 0.87, "Nb": 0.06, "O": 0.05}}}, "changes": {"from": "perovskite CaTiO₃, stress-free", "1000 over the mean static permittivity": {"r²SCAN+rVV10": 4.6, "PBEsol": 6.5, "LDA": 0.0, "methods_agree_on_the_sign": "too close to tell", "note": "In PBEsol this change is only an estimate, since a direction in the cell that it's compared with is too flat to resolve. With a force constant of 0.02 eV/Å² there, 1000 over that cell's permittivity is 0.2, but it could be from 0 to 0.9."}, "the permittivity between fields of ±1 MV/cm along the most polarisable axis": {"r²SCAN+rVV10": -45.0, "PBEsol": -53.0, "LDA": -22.0, "methods_agree_on_the_sign": "yes"}, "the gap, in eV": {"r²SCAN+rVV10": -0.45, "PBEsol": -0.4, "LDA": -0.58, "HSE06": -0.47, "dielectric-dependent hybrid": -0.43, "methods_agree_on_the_sign": "yes"}}, "r²SCAN+rVV10_structure": {"cell_A": [[7.647, -0.066, -0.001], [-0.066, 7.7, -0.006], [-0.001, -0.006, 7.628]], "fractional_positions": {"Ca": "0.9772 0.0210 0.9981; 0.0224 0.9888 0.4938; 0.9809 0.5255 0.0006; 0.0139 0.4717 0.4995; 0.4849 0.0327 0.0005; 0.5242 0.9807 0.4938; 0.4734 0.5130 0.0008; 0.5299 0.4804 0.4965", "Ti": "0.2479 0.2569 0.2451; 0.2538 0.2558 0.7459; 0.2562 0.7549 0.2527; 0.7520 0.2546 0.2482; 0.7543 0.2550 0.7474; 0.7533 0.7545 0.2452; 0.7501 0.7556 0.7502", "Nb": "0.2549 0.7644 0.7464", "O": "0.2229 0.2005 0.0045; 0.9991 0.2102 0.2892; 0.2869 0.9967 0.2951; 0.2779 0.3020 0.5003; 0.9968 0.2059 0.7106; 0.3054 0.7775 0.0055; 0.9979 0.7887 0.2047; 0.2097 0.4974 0.2088; 0.1901 0.7152 0.4975; 0.9949 0.7858 0.8001; 0.2041 0.4928 0.7985; 0.7966 0.2747 0.0007; 0.5007 0.2873 0.2120; 0.7095 0.9973 0.2127; 0.7055 0.2215 0.4996; 0.5015 0.2909 0.7909; 0.7060 0.9948 0.7883; 0.7147 0.6997 0.0014; 0.4973 0.7094 0.2968; 0.7890 0.4978 0.2882; 0.7814 0.7937 0.5013; 0.5015 0.6983 0.7058; 0.7918 0.4963 0.7120", "N": "0.2895 0.9999 0.7111"}}, "notes_on_the_results": {"doubts": ["The functionals differ more than twofold on the polarisation of its ions' shifts, so their static permittivities are for different states.", "In r²SCAN+rVV10, PBEsol and the LDA the cell is polar, so its permittivity may be a frozen ferroelectric's, and far from that at room temperature."]}, "run_times": ["a search with the learned potential PET-MAD (40 atoms): 185 s on 16 vCPUs (Intel Xeon).", "PBEsol relaxation in VASP, 5 runs (40 atoms): 231 to 1,266 s each on 32 vCPUs (AMD EPYC, Intel Xeon).", "PBEsol forces on displaced atoms in VASP, 13 runs (40 atoms): 1,126 to 2,424 s each on 32 vCPUs (AMD EPYC, Intel Xeon).", "r²SCAN+rVV10 relaxation in VASP (40 atoms): 1,252 s on 32 vCPUs (AMD EPYC).", "PBEsol permittivity and Born charges by perturbation theory in VASP, 2 runs (40 atoms): 1,082 to 1,449 s each on 32 vCPUs (AMD EPYC, Intel Xeon).", "r²SCAN+rVV10 forces on displaced atoms in VASP, 8 runs (40 atoms): 729 to 1,148 s each on 32 vCPUs (AMD EPYC, Intel Xeon).", "r²SCAN+rVV10 relaxation under constant forces in VASP, 4 runs (40 atoms): 1,070 to 1,386 s each on 32 vCPUs (Intel Xeon).", "r²SCAN+rVV10 levels on a fine mesh in VASP (40 atoms): 744 s on 32 vCPUs (Intel Xeon).", "PBEsol relaxation under constant forces in VASP, 2 runs (40 atoms): 616 to 651 s each on 32 vCPUs (AMD EPYC).", "PBEsol levels on a fine mesh in VASP, 2 runs (40 atoms): 398 to 574 s each on 32 vCPUs (AMD EPYC, Intel Xeon).", "LDA relaxation in VASP (40 atoms): 476 s on 32 vCPUs (AMD EPYC).", "LDA forces on displaced atoms in VASP, 4 runs (40 atoms): 192 to 1,571 s each on 32 vCPUs (AMD EPYC, Intel Xeon).", "LDA permittivity and Born charges by perturbation theory in VASP (40 atoms): 1,812 s on 32 vCPUs (AMD EPYC).", "LDA relaxation under constant forces in VASP, 2 runs (40 atoms): 560 to 602 s each on 32 vCPUs (AMD EPYC, Intel Xeon).", "LDA levels on a fine mesh in VASP (40 atoms): 479 s on 32 vCPUs (AMD EPYC).", "HSE06 single point in VASP (40 atoms): 782 s on 32 vCPUs (AMD EPYC).", "dielectric-dependent hybrid single point in VASP (40 atoms): 1,153 s on 32 vCPUs (AMD EPYC)."]}